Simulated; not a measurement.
{"formula": "Sn3As2Se6", "space_group": "P-3", "property": "dielectric response", "method": {"name": "r²SCAN perturbation theory for the field, and r²SCAN+rVV10 finite displacements for the vibrations, at 0 K", "program": "dft", "known_error": "In our tests against measurements, in r²SCAN, electronic permittivities were typically 5% off (81 crystals)."}, "notes": ["HSE06, or a U, can also open a gap in a crystal that is really a metal, and an insulator's response then doesn't apply to it.", "The remaining notes are on the crystal's structure and ground state.", "The ground state's two gaps alone don't show whether spin–orbit coupling has inverted the bands."], "caution": "The crystal's structure or ground state is in some doubt; see the notes after the results.", "structure": {"cell": {"a": 7.239, "c": 6.734}, "sites": [["Sn", "1a", 0, 0, 0], ["Sn", "2d", "1/3", "2/3", 0.4074], ["As", "2d", "1/3", "2/3", 0.9157], ["Se", "6g", 0.0805, 0.355, 0.7299]], "relaxed_in": "r²SCAN+rVV10", "starting_structure": "a calculated one from the Alexandria database"}, "values": {"static_permittivity": null, "electronic_permittivity": null, "ionic_permittivity": null, "refractive_index": null, "principal_refractive_indices": null, "birefringence": null, "reflectance_below_the_gap": null, "electronic_polarisability_Å3_per_formula_unit": null, "static_permittivity_tensor": null, "electronic_permittivity_tensor": null, "born_charges_e": null, "infrared_active_frequencies_cm-1": null, "permittivity_that_each_adds": null, "other_optical_frequencies_cm-1": null, "highest_polar_longitudinal_frequency_cm-1": null}, "ground_state": {"method": "r²SCAN+rVV10", "program": "dft", "energy_above_hull_meV_per_atom": 128, "magnetic_order": "none"}, "notes_on_the_results": {"notes": ["No permittivity is given. In r²SCAN+rVV10 the crystal has no gap, so it screens a steady field completely.", "The crystal has no gap in r²SCAN+rVV10, and a separate run found one of 0.23 eV in HSE06. Band gap in HSE06, with spin–orbit coupling: 0.21 eV, against 0.23 eV without it. With it the least direct gap is 0.67 eV.", "The remaining notes are on the crystal's structure and ground state.", "The ground state's bands, in r²SCAN+rVV10, touch or overlap only slightly, and that functional can close a real gap."]}}